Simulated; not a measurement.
{"formula": "Ge", "space_group": "Fd-3m", "property": "a dopant's or impurity's charge states, levels and formation energy", "of": {"defect": "Ni on Ge's site"}, "series": ["Guests on Ge's site in Ge (Fd-3m)", "Ni on Ge's site in different crystals"], "results": {"r²SCAN": {"method": {"name": "r²SCAN supercell at one k-point, searched from several starting structures in PBEsol, with more supplied afterwards, corrected for its size, and set against HSE06's band edges, with the energies of the states that are stable or nearly so from a larger supercell of 128 atoms at four k-points", "program": "VASP 6.6.1 for the supercells and the alignment of the band edges, and our DFT code for the host's permittivities, gap in HSE06 and competing phases, with our own scripts for the search, the relaxations and the size correction", "known_error": "As it's run here, against 45 measured levels of 3d metals on a site (19 in Si or Ge), this method was 0.21 eV off on average, or 17% of the gap (101% at worst), and mostly too high, where guessing mid-gap is 24% off. Any that it didn't find in the gap (8) count as at its edge. That missed our pass mark, since it often mistook the change from one guest to another. As it's run here, 30 levels of 3d metals were 0.19 eV from measured ones on average, or 22% of their mean depth, and mostly too high. Any that it didn't find in the gap (1) count as at its edge. For impurities of all sorts it missed our pass mark in Ge, since it lacked over a fifth of the levels and it often mistook the change from one guest to another: 29 levels were 24% of the gap off on average, and mostly too high. The tests of the method as it's run here weren't blind: the calculation, and our rules for which values count, were refined after results on those cases had been seen, though nothing was fitted to them. With earlier builds and no larger supercell, a blind test passed our mark on 28 levels of Ti to Cu, nearly all in tetrahedral semiconductors, whose depths were 0.18 eV from measured ones on average (21% of the mean depth), though both in gaps of over 3.5 eV were 0.8 eV too high. Formation energies were checked only for 8 interstitial 3d metals in Si, and were 0.43 eV (16%) from measured ones on average, and mostly too low.", "formation_energies": "They are VASP's, all raised by 0.01 eV, which is our DFT code's difference from it on single points at a charge of −1, each with its own elements. That is because VASP's PAW files here are lighter."}, "values": {"host_band_gap_in_HSE06_eV": 0.76, "stable_charges": [0, -1, -2], "further_charges_may_be_stable": true, "transition_levels": [{"charges": "0/-1", "above_valence_band_eV": 0.28, "below_conduction_band_eV": 0.48}, {"charges": "-1/-2", "above_valence_band_eV": 0.61, "below_conduction_band_eV": 0.14}], "formation_energy_with_fermi_level_at_valence_band_top_eV": {"0": 1.75, "-1": 2.03, "-2": 2.65, "-3": 3.94}, "formation_energy_with_fermi_level_in_mid_gap_eV": 1.65, "growth_for_these_energies": {"favours_the_defect": "most", "chemical_potentials_from_elements_at_0_K_eV": {"Ni": -0.52, "Ge": 0.0}, "in_equilibrium_with": ["solid NiGe from the Materials Project"]}, "unpaired_electrons": {"0": 0, "-1": 1, "-2": 0}, "capture_of_a_carrier": {"check_of_the_relaxation_energy": {"method": "r²SCAN in VASP, on its own structures, corrected for each cell's size", "in_the_first_supercell_at_one_k_point_eV": 0.14, "in_128_atoms_with_four_k_points_eV": 0.05, "note": "With those four the defect's level is a partly filled band, which can hide a real Jahn–Teller distortion, so that cell's value may itself be too low."}, "doubt": "In r²SCAN a larger supercell with four k-points makes the relaxation energy 64% lower. With those four the defect's level is a partly filled band, which can hide a real Jahn–Teller distortion, so that cell's value may itself be too low. Neither cell's value is known to be right. This capture's own is the first cell's, so it and the distance, Huang–Rhys factor, barrier and emission that go with it can't be trusted. The zero-phonon line doesn't depend on it.", "charge_before": 0, "captures": "electron", "zero_phonon_line_eV": 0.48, "relaxation_energy_eV": 0.14, "mean_phonon_energy_meV": 22, "huang_rhys_factor": null, "classical_barrier_to_nonradiative_capture_eV": null, "emission_peak_if_radiative_eV": null, "emission_width_at_300_K_eV": null}}, "bader_charges": {"method": "Bader's partition of r²SCAN's density in our DFT code, on VASP's structures and spins, in units of e. They are usually much smaller than formal charges.", "by_the_cell's_charge": {"0": {"guest": -0.19, "atom_that_it_replaces": 0.0, "nearest_neighbours": [{"element": "Ge", "count": 4, "mean_charge": 0.07, "in_the_perfect_crystal": 0.0}]}, "−1": {"guest": -0.2, "atom_that_it_replaces": 0.0, "nearest_neighbours": [{"element": "Ge", "count": 4, "mean_charge": 0.05, "in_the_perfect_crystal": 0.0}]}, "−2": {"guest": -0.3, "atom_that_it_replaces": 0.0, "nearest_neighbours": [{"element": "Ge", "count": 4, "mean_charge": 0.07, "in_the_perfect_crystal": 0.0}]}}}, "second_code": {"method": "Our DFT code repeated the stable states in r²SCAN as single points on VASP's structures and spins, with its own PAW files and its own energies of the elements. It then searched each for a lower electronic state, with the spin free and the atoms held. The structures, the band edges, any change in a larger supercell and any hydrogen-like estimate are taken from the first calculation, so those aren't checked.", "levels_above_valence_band": {"(0/−1)": {"VASP_eV": 0.28, "dft_eV": 0.26, "difference_as_percent_of_the_gap": -1.8}, "(−1/−2)": {"VASP_eV": 0.61, "dft_eV": 0.61, "difference_as_percent_of_the_gap": -0.4}}, "formation_energy_from_the_elements_in_mid_gap": {"VASP_eV": 1.11, "dft_eV": 1.13, "difference_as_percent": 1.3}, "search_by_charge": {"0": "It found no state more than 0.05 eV lower.", "−1": "It found no state more than 0.05 eV lower.", "−2": "It found no state more than 0.05 eV lower."}}, "g0w0": {"method": "Our DFT code ran G₀W₀ from r²SCAN, without spin–orbit coupling, on the host's own cell, with a k-mesh of 4×4×4, and on the defect's closed shells, with the supercell's 54 sites and one k-point. A closed shell's quasiparticle gives the level with the atoms held, and our own code corrects that for the cell's size, taking its charge as a point. VASP's energy of the relaxation that follows is added where an electron leaves, and subtracted where one arrives. A level that takes several electrons at once is the mean of its steps. These levels weren't converged in the cell's size or checked against measurements, and a d or f level can depend strongly on the functional from which G₀W₀ starts.", "host's_gap_eV": 0.74, "levels": {"(0/−1)": {"r²SCAN's_level_as_percent_of_HSE06's_gap": 36, "G₀W₀'s_level_above_its_valence_band_eV": 0.36, "as_percent_of_its_gap": 49, "steps": [{"from_charge": 0, "to_charge": -1, "G₀W₀'s_level_with_the_atoms_held_eV": 0.44, "r²SCAN's_relaxation_energy_eV": 0.14, "change_in_a_larger_supercell_eV": 0.07}]}, "(−1/−2)": {"r²SCAN's_level_as_percent_of_HSE06's_gap": 81, "G₀W₀'s_level_above_its_valence_band_eV": 0.75, "as_percent_of_its_gap": 101, "steps": [{"from_charge": -2, "to_charge": -1, "G₀W₀'s_level_with_the_atoms_held_eV": 0.56, "r²SCAN's_relaxation_energy_eV": 0.12, "change_in_a_larger_supercell_eV": 0.08}]}}}}, "HSE06": {"method": {"name": "HSE06 supercell at one k-point, with the atoms relaxed from where r²SCAN left them after a search in PBEsol, and also from where the other hybrid did, and from the structures that were supplied afterwards, and corrected for its size, with r²SCAN's changes of energy in a larger supercell of 128 atoms at four k-points", "program": "Our DFT code, after the semilocal runs in VASP 6.6.1, with our own scripts for the search, the relaxations and the size correction", "known_error": "As it's run here, against 45 measured levels of 3d metals on a site (19 in Si or Ge), this method was 0.18 eV off on average, or 16% of the gap (101% at worst), where guessing mid-gap is 24% off. Any that it didn't find in the gap (7) count as at its edge. That missed our pass mark, since it often mistook the change from one guest to another. As it's run here, 30 levels of 3d metals were 0.18 eV from measured ones on average, or 21% of their mean depth. Any that it didn't find in the gap (5) count as at its edge. For impurities of all sorts it missed our pass mark in Ge, since it lacked over a fifth of the levels and it often mistook the change from one guest to another: 30 levels were 24% of the gap off on average, and mostly too high. The tests of the method as it's run here weren't blind: the calculation, and our rules for which values count, were refined after results on those cases had been seen, though nothing was fitted to them."}, "values": {"host_band_gap_eV": 0.76, "stable_charges": [0, -1, -2], "further_charges_may_be_stable": true, "transition_levels": [{"charges": "0/-1", "above_valence_band_eV": 0.14, "below_conduction_band_eV": 0.62}, {"charges": "-1/-2", "above_valence_band_eV": 0.48, "below_conduction_band_eV": 0.28}], "capture_of_a_carrier": {"charge_before": -2, "captures": "hole", "zero_phonon_line_eV": 0.48, "relaxation_energy_eV": 0.09, "mean_phonon_energy_meV": 27, "huang_rhys_factor": 3.4, "classical_barrier_to_nonradiative_capture_eV": 0.4, "emission_peak_if_radiative_eV": 0.38, "emission_width_at_300_K_eV": 0.17}}}, "DD-RSH-CAM": {"method": {"name": "DD-RSH-CAM supercell at one k-point, with the atoms relaxed from where r²SCAN left them after a search in PBEsol, and also from where the other hybrid did, and from the structures that were supplied afterwards, and corrected for its size, with r²SCAN's changes of energy in a larger supercell of 128 atoms at four k-points", "program": "Our DFT code, after the semilocal runs in VASP 6.6.1, with our own scripts for the search, the relaxations and the size correction", "known_error": "As it's run here, against 42 measured levels of 3d metals on a site (19 in Si or Ge), this method was 0.23 eV off on average, or 19% of the gap (89% at worst), where guessing mid-gap is 24% off. Any that it didn't find in the gap (7) count as at its edge. That missed our pass mark, since it often mistook the change from one guest to another. It gave no value for 3 more. As it's run here, 27 levels of 3d metals were 0.44 eV from measured ones on average, or 51% of their mean depth. We count that as a miss. Any that it didn't find in the gap (7) count as at its edge. It gave no value for 3 more, which may be the harder ones. For impurities of all sorts it missed our pass mark in Ge, since it lacked over a fifth of the levels and it often mistook the change from one guest to another: 30 levels were 23% of the gap off on average, and mostly too high. The tests of the method as it's run here weren't blind: the calculation, and our rules for which values count, were refined after results on those cases had been seen, though nothing was fitted to them."}, "values": {"host_band_gap_eV": 0.71, "stable_charges": [0, -1, -2], "further_charges_may_be_stable": true, "transition_levels": [{"charges": "0/-1", "below_conduction_band_eV": 0.46, "doubt": "Its hole may be widely spread, which in so small a cell makes it too deep"}, {"charges": "-1/-2", "above_valence_band_eV": 0.38, "below_conduction_band_eV": 0.33, "doubt": "Its hole may be widely spread, which in so small a cell makes it too deep"}]}}}, "formation_energy_from_the_elements_in_mid_gap": {"about": "The guest comes from its element at 0 K, and any atom that it replaces returns to its own, so no compound limits their chemical potentials. The Fermi level is in the middle of HSE06's gap, and each method has its own lowest charge there. The elements have r²SCAN's structures and magnetic orders in each method, but for weak moments and moves worth under 0.05 eV, and any change that r²SCAN found in a larger supercell is added in each, unless the notes on HSE06 say otherwise. Unless it's noted otherwise, the r²SCAN and rev-vdW-DF2 values are VASP's, shifted by our DFT code's difference from it on single points in r²SCAN. The HSE06 value comes from the same code and supercells as its levels, with no dispersion forces. The rev-vdW-DF2 value comes from single points in VASP on r²SCAN's structures and spins, at each charge within 0.5 eV of the lowest in r²SCAN. HSE06's and rev-vdW-DF2's formation energies haven't been checked against measurements. HSE06's value rests on elemental Ni, and a hybrid is poorly suited to a magnetic metal.", "r²SCAN": {"program": "VASP, shifted towards our DFT code", "charge": -1, "energy_eV": 1.13}, "HSE06": {"program": "our DFT code", "charge": -1, "energy_eV": 1.27, "by_charge_with_fermi_level_at_valence_band_top_eV": {"0": 1.52, "−1": 1.66, "−2": 2.13}}, "rev-vdW-DF2": {"program": "VASP, shifted towards our DFT code", "charge": -1, "energy_eV": 0.66}, "agreement": {"on_the_sign": "they agree", "spread_eV": 0.61, "spread_as_percent_of_the_mean_size": 60}}, "explaining_quantities": {"about": "These are for the first supercell, and the charges that came out stable, except those whose energy is only an estimate. Each functional relaxes from the last one's structure, and stops once it's predicted to gain under 8 meV more (16 in r²SCAN, after its first step), so distances may be a few hundredths of an Å off its own minimum, or still the last one's. One k-point can split bonds that should be equal, by as much as 6% for a soft centre in a narrow gap, and so a splitting of that size doesn't show a real distortion. A guest's move off its site may be false too. Orbitals are Kohn–Sham ones at the supercell's one k-point, which misses the band edges, and count from that functional's own valence-band top with no correction for the cell's charge, so they aren't transition levels. The nearest atoms needn't all be bonded.", "host_band_edges_on_r²SCAN's_structure_with_the_mean_potentials_aligned": {"r²SCAN": {"valence_band_top_eV": 0.0, "conduction_band_bottom_eV": 0.39}, "HSE06": {"valence_band_top_eV": -0.14, "conduction_band_bottom_eV": 0.62}}, "host_static_permittivity_in_r²SCAN_principal_values": [17.6, 17.6, 17.6], "r²SCAN": {"moments_and_shares": "within VASP's atomic spheres", "nearest_atoms_of_the_replaced_atom_Å": {"Ge": [2.45, 2.45, 2.46, 2.46]}, "by_charge": {"0": {"nearest_atoms_Å": {"Ge": [2.25, 2.25, 2.32, 2.32]}, "guest_off_its_site_Å": 0.16, "largest_move_of_a_host_atom_Å": 0.27, "the_cell's_moment_μB": 0, "highest_filled_orbital": {"eV": -0.5, "percent_on_the_guest": 15}, "lowest_empty_orbital": {"eV": 0.14, "percent_on_the_guest": 33}}, "-1": {"nearest_atoms_Å": {"Ge": [2.24, 2.25, 2.29, 2.29]}, "guest_off_its_site_Å": 0.1, "largest_move_of_a_host_atom_Å": 0.23, "the_cell's_moment_μB": 1, "moment_on_the_guest_μB": 0.45, "highest_filled_orbital": {"eV": -0.13, "percent_on_the_guest": 28}, "lowest_empty_orbital": {"eV": 0.29, "percent_on_the_guest": 44}}, "-2": {"nearest_atoms_Å": {"Ge": [2.22, 2.22, 2.24, 2.24]}, "guest_off_its_site_Å": 0.04, "largest_move_of_a_host_atom_Å": 0.27, "the_cell's_moment_μB": 0, "highest_filled_orbital": {"eV": 0.07, "percent_on_the_guest": 44}, "lowest_empty_orbital": {"eV": 0.68, "percent_on_the_guest": 30}}}}, "HSE06": {"moments_and_shares": "Hirshfeld's and Voronoi's, in our DFT code", "nearest_atoms_of_the_replaced_atom_Å": {"Ge": [2.45, 2.45, 2.46, 2.46]}, "by_charge": {"0": {"nearest_atoms_Å": {"Ge": [2.26, 2.26, 2.34, 2.35]}, "guest_off_its_site_Å": 0.18, "largest_move_of_a_host_atom_Å": 0.28, "the_cell's_moment_μB": 0, "highest_filled_orbital": {"eV": -0.55, "percent_on_the_guest": 8}, "lowest_empty_orbital": {"eV": 0.53, "percent_on_the_guest": 26}}, "-1": {"nearest_atoms_Å": {"Ge": [2.29, 2.29, 2.34, 2.34]}, "guest_off_its_site_Å": 0.12, "largest_move_of_a_host_atom_Å": 0.21, "the_cell's_moment_μB": 1, "moment_on_the_guest_μB": 0.87, "highest_filled_orbital": {"eV": -0.32, "percent_on_the_guest": 14}, "lowest_empty_orbital": {"eV": 0.65, "percent_on_the_guest": 14}}, "-2": {"nearest_atoms_Å": {"Ge": [2.29, 2.29, 2.33, 2.33]}, "guest_off_its_site_Å": 0.15, "largest_move_of_a_host_atom_Å": 0.21, "the_cell's_moment_μB": 2, "moment_on_the_guest_μB": 1.14, "highest_filled_orbital": {"eV": 0.16, "percent_on_the_guest": 10}, "lowest_empty_orbital": {"eV": 1.25, "percent_on_the_guest": 38}}}}, "DD-RSH-CAM": {"moments_and_shares": "Hirshfeld's and Voronoi's, in our DFT code", "nearest_atoms_of_the_replaced_atom_Å": {"Ge": [2.45, 2.45, 2.46, 2.46]}, "by_charge": {"0": {"nearest_atoms_Å": {"Ge": [2.4, 2.41, 2.46, 2.46]}, "guest_off_its_site_Å": 0.22, "largest_move_of_a_host_atom_Å": 0.19, "the_cell's_moment_μB": 2, "moment_on_the_guest_μB": 1.83, "highest_filled_orbital": {"eV": -0.42, "percent_on_the_guest": 12}, "lowest_empty_orbital": {"eV": 0.39, "percent_on_the_guest": 7}}, "-1": {"nearest_atoms_Å": {"Ge": [2.38, 2.38, 2.43, 2.43]}, "guest_off_its_site_Å": 0.13, "largest_move_of_a_host_atom_Å": 0.11, "the_cell's_moment_μB": 1, "moment_on_the_guest_μB": 1.7, "highest_filled_orbital": {"eV": -0.21, "percent_on_the_guest": 6}, "lowest_empty_orbital": {"eV": 0.48, "percent_on_the_guest": 8}}, "-2": {"nearest_atoms_Å": {"Ge": [2.39, 2.39, 2.39, 2.39]}, "guest_off_its_site_Å": 0.11, "largest_move_of_a_host_atom_Å": 0.13, "the_cell's_moment_μB": 2, "moment_on_the_guest_μB": 1.79, "highest_filled_orbital": {"eV": 0.11, "percent_on_the_guest": 7}, "lowest_empty_orbital": {"eV": 1.34, "percent_on_the_guest": 0}}}}}, "structure": {"host": {"relaxed_in": "r²SCAN", "relaxed_by": "our DFT code", "origin_choice": 2, "cell": {"a": 5.676}, "sites": [["Ge", "8a", 0.125, 0.125, 0.125]], "starting_structure": "a measured one from the Crystallography Open Database"}, "defect_in_r²SCAN": {"supercell_vectors_Å": [[8.515, -8.515, 0.0], [8.515, 0.0, 8.515], [0.0, -8.515, 8.515]], "the_16_nearest_atoms_from_the_guest_by_charge_Å": {"0": [["Ge", -1.43, -1.41, -1.0], ["Ge", 1.42, 1.41, -1.03], ["Ge", -1.33, 1.31, 1.39], ["Ge", 1.31, -1.32, 1.39], ["Ge", -0.03, -2.82, -2.62], ["Ge", -2.82, -0.03, -2.62], ["Ge", 0.04, 2.83, -2.62], ["Ge", 2.83, 0.05, -2.63], ["Ge", 2.84, -2.83, 0.09], ["Ge", -2.84, 2.84, 0.09], ["Ge", -0.01, 2.8, 2.91], ["Ge", 0.02, -2.8, 2.91], ["Ge", 2.8, -0.02, 2.92], ["Ge", -2.81, 0.03, 2.92], ["Ge", 2.89, 2.89, 0.17], ["Ge", -2.9, -2.9, 0.18]], "-1": [["Ge", 1.37, 1.35, -1.16], ["Ge", -1.37, -1.36, -1.14], ["Ge", -1.29, 1.25, 1.41], ["Ge", 1.27, -1.28, 1.4], ["Ge", 0.04, 2.81, -2.71], ["Ge", -0.04, -2.82, -2.71], ["Ge", 2.82, 0.04, -2.71], ["Ge", -2.83, -0.05, -2.71], ["Ge", -2.8, 2.79, 0.07], ["Ge", 2.79, -2.81, 0.07], ["Ge", 2.84, 2.84, 0.07], ["Ge", -0.03, 2.79, 2.89], ["Ge", 2.8, -0.03, 2.89], ["Ge", 0.02, -2.81, 2.89], ["Ge", -2.86, -2.85, 0.07], ["Ge", -2.82, 0.02, 2.89]], "-2": [["Ge", -1.3, -1.28, -1.27], ["Ge", 1.3, 1.28, -1.26], ["Ge", -1.23, 1.23, 1.41], ["Ge", 1.25, -1.21, 1.41], ["Ge", -2.76, 2.77, 0.05], ["Ge", 2.77, -2.75, 0.04], ["Ge", -2.79, -2.79, -0.04], ["Ge", 0.06, 2.81, -2.78], ["Ge", -0.05, -2.81, -2.79], ["Ge", 2.81, 2.8, -0.04], ["Ge", -2.81, -0.04, -2.8], ["Ge", 2.82, 0.06, -2.79], ["Ge", 0.04, -2.79, 2.85], ["Ge", -2.81, 0.03, 2.86], ["Ge", -0.01, 2.81, 2.86], ["Ge", 2.82, -0.01, 2.86]]}}}, "notes": {"on all the methods": ["Charges from 0 to −4 were calculated, in a supercell of 54 atoms whose images lie 12.0 Å apart. There, at one mean-value k-point, away from Γ, VASP relaxed 37 defect structures with PBEsol, and then, with r²SCAN, the best at each charge that the defect held. A relaxation stops, often at its first step in the second functional, once it is predicted to gain under 4 meV more in the first or 8 meV in the second (16 after its first step), and that gain is counted. One that runs out of steps may have up to 50 meV left. The size correction (after Kumagai and Oba) uses a static permittivity of 17.6. Across a direct gap of only 0.35 eV that permittivity may be too large, and so the correction too small. Of the structures in PBEsol, 12 began from random distortions, at charges of 0, −1 and −2. Where PBEsol left other forms near the best there, the lowest few were relaxed in r²SCAN too. That stage found no clearly lower state that is counted. After all that, one more structure was supplied, since other runs of ours suggested a lower state or a further stable charge. At −2 there was one from a separate search of ours for the same defect, in r²SCAN and HSE06, whose moves of the atoms were copied from a wider supercell. That one was relaxed in r²SCAN in the first supercell and, if it was sound there, in the larger one, which decides. At −2 it gave no clearly lower state that is counted in r²SCAN.", "Only the nearest neighbours are listed, so longer bonds may be left out.", "Every value leaves out spin–orbit coupling, which in r²SCAN narrows the host's gap by 0.09 eV (26%).", "The host was relaxed with its symmetry kept. On a coarser k-mesh that both codes took, VASP's gap with the supercell's PAW files differs from our DFT code's in HSE06 by −0.033 eV (−4.3%), and in DD-RSH-CAM by −0.028 eV (−4.0%).", "DD-RSH-CAM's share of exact exchange comes from the electronic permittivity in r²SCAN, and wasn't made self-consistent. Fitted to the screening in the random-phase approximation on r²SCAN's bands, its inverse range is 1.20 Å⁻¹.", "On r²SCAN's lattice Ge's conduction-band bottom lies at Γ in r²SCAN, and in HSE06 the valleys at Γ and L are level to within 0.01 eV. A shallow donor's estimate takes the mass at Γ, which is much lighter, so it is too shallow.", "The search can still miss a lower structure. In 91 settled defects of a random sample, twelve further random starting structures at each charge that they held lowered the least energy at some Fermi level by over 0.1 eV in 11, in r²SCAN's first supercell. The median of those falls was 0.4 eV (17% of the gap), and the largest 1.9 eV. Counting unstable charges too, 27 of 424 states fell by over 0.1 eV. This record's values include no such further random structures.", "To scale any error here, 0.1 eV is 13% of this crystal's gap in HSE06. The tests and other runs of ours that the methods' notes cite mostly used earlier builds of the programs."], "on r²SCAN": ["Aligned by the mean electrostatic potential, HSE06's valence-band top lies 0.14 eV below r²SCAN's, and its conduction-band bottom 0.23 eV above r²SCAN's, whose gap is 0.39 eV with the supercell's settings. Unless it is said below, a deep level stays put while those edges move, so its depth changes by that edge's shift.", "With r²SCAN, VASP also relaxed the states that are stable or nearly so in a larger supercell, of 128 atoms whose images lie 16.1 Å apart, and corrected them likewise. That changed their energies by +0.17 eV at 0, +0.24 eV at −1 and +0.32 eV at −2. In that cell they and the perfect crystal were last relaxed with four k-points in place of one, which by itself changed their energies by up to 0.09 eV. The results include those changes, while the structures and the relaxation that follows a capture are the first cell's. Any other charge takes the change of the nearest one that was repeated. Counting from the valence-band top, the first cell alone gave (0/−1) at 0.21 eV; (−1/−2) at 0.54 eV. A still larger cell might move the formation energy by up to as much again, either way.", "Where one more hole or electron leaves the structure and the other spins much as they were, the number of such carriers that are taken to move with their band edge grows by at most one, and beyond the stable charges it doesn't fall. ", "At a charge of −2, it has 4 Ge at 2.23 Å, where Ge had 4 Ge at 2.46 Å. At a charge of −1, with one unpaired electron and 57% of the atoms' spin on one Ni, it has 4 Ge at 2.24 to 2.29 Å, where Ge had 4 Ge at 2.46 Å. At a charge of 0, it has 4 Ge at 2.25 to 2.32 Å, where Ge had 4 Ge at 2.46 Å.", "At a charge of 0 the defect can capture an electron from the conduction-band bottom, which frees 0.48 eV. The atoms then move, by 2.7 amu^½ Å in mass-weighted distance, and give 0.14 eV to phonons. By the forces that set off that motion, the phonons' mean energy is 22 meV. Any error in HSE06's gap passes into these energies. This isn't the light of a transition within Ni's own d or f shells, which wasn't calculated. In our tests of an earlier version of this method in GaN, emission peaks were 0.15 to 0.9 eV too low, or 4 to 26% of its gap. In r²SCAN a larger supercell with four k-points makes the relaxation energy 64% lower. With those four the defect's level is a partly filled band, which can hide a real Jahn–Teller distortion, so that cell's value may itself be too low. Neither cell's value is known to be right. This capture's own is the first cell's, so it and the distance, Huang–Rhys factor, barrier and emission that go with it can't be trusted. The zero-phonon line doesn't depend on it.", "Where Ni has a partly filled d or f shell, its levels are less sure, since r²SCAN misplaces such a shell. No run was made at a positive charge, since the search stops where PBEsol shows no level of the defect's own for more holes, so such a state isn't ruled out. That near the conduction-band bottom, and at so high a charge, (−1/−2) may not lie in the gap at all, given the error of the correction for the cell's size.", "With the Fermi level at the valence-band top, the formation energy is 5.38 eV at a charge of −4. By these runs that charge is never stable, and in a larger cell the defect may not keep it.", "At a charge of −3, where it isn't stable, the last carriers may be the band's own, which only so small a cell holds near the defect. The level (−1/−2) lies inside r²SCAN's own conduction band, and would leave the gap if it moved with that edge to HSE06's.", "The chemical potentials rest on energies at 0 K in r²SCAN, by our DFT code, of the elements, the host and any competing phases, each relaxed within its symmetry and searched for lower magnetic states in small cells. Those phases were picked from lists of known and predicted crystals by earlier calculations and learned potentials' estimates, so one may have been missed. Unmeasured cells that seem to be only the host with a little of the guest weren't counted."], "on HSE06": ["Our DFT code then relaxed the perfect cell and ten of the defect's structures in HSE06, on the same lattice. The perfect cell's atoms hardly moved. The valence-band top is the perfect cell's highest level, moved by HSE06's step from its k-point to the true top, and the gap of 0.8 eV is HSE06's by our DFT code.", "At each structure's end our DFT code searched for a lower electronic state, with the net spin free. The atoms were held in that search, so it can miss a state that is lower only once they have moved. For the states that count it found none more than 0.03 eV lower.", "At a charge of −2 the defect was also relaxed from the structure and spin that it has in DD-RSH-CAM, which gave no clearly lower state that it holds tightly. Last, this hybrid relaxed the defect straight from each supplied structure. At −2 that gave the state that counts, whose gain on relaxing is from there.", "With r²SCAN, VASP also relaxed the states that are stable or nearly so in a larger supercell, of 128 atoms whose images lie 16.1 Å apart, and corrected them likewise. That changed their energies by +0.17 eV at 0, +0.24 eV at −1 and +0.32 eV at −2. In that cell they and the perfect crystal were last relaxed with four k-points in place of one, which by itself changed their energies by up to 0.09 eV. HSE06 wasn't run in that cell, and its energies at those charges are given the same changes. Any other charge takes the change of the nearest one that was repeated. But the hybrid's state takes +0.11 eV at −2 instead, which is r²SCAN's change for another of its structures or spins.", "As the Fermi level rises through the gap, the defect's charge goes from 0 to −1, then −2. (0/−1) lies 0.14 eV above the valence-band top and 0.62 eV below the conduction-band bottom. (−1/−2) lies 0.48 eV above the valence-band top and 0.28 eV below the conduction-band bottom. No positive state was found to be stable in the gap.", "Counting from the valence-band top, the study from r²SCAN's energies, in the same gap, has (0/−1) at 0.27 eV; (−1/−2) at 0.62 eV.", "At a charge of −2, with two unpaired electrons and 56% of the atoms' spin on one Ni, it has 4 Ge at 2.29 to 2.33 Å, where Ge had 4 Ge at 2.46 Å. At a charge of −1, with one unpaired electron and 74% of the atoms' spin on one Ni, it has 4 Ge at 2.29 to 2.34 Å, where Ge had 4 Ge at 2.46 Å. At a charge of 0, it has 4 Ge at 2.26 to 2.35 Å, where Ge had 4 Ge at 2.46 Å.", "The defect's own relaxation in HSE06 gained 0.02 eV at 0, 0.05 eV at −1, 0.03 eV at −2, 0.04 eV at −3 and 0.00 eV at −4.", "At a charge of −2 the defect can capture a hole from the valence-band top, which frees 0.48 eV. The atoms then move, by 1.9 amu^½ Å in mass-weighted distance, and give 0.09 eV to phonons, so the emission peaks at 0.38 eV. By the forces that set off that motion, the phonons' mean energy is 27 meV, and so the Huang–Rhys factor is 3.4. That makes the band 0.12 eV wide at half its height in the cold, and 0.17 eV at 300 K. The two states' parabolas cross 0.40 eV up, which is the classical barrier to capture without light. Any error in HSE06's gap passes into these energies. Stiff modes rule the phonons' mean energy, so the Huang–Rhys factor is a lower bound. This isn't the light of a transition within Ni's own d or f shells, which wasn't calculated. This hybrid's light, as it's calculated here, wasn't checked against measurement. This capture's relaxation rests on one k-point in the first supercell, and has no usable check on more. ", "Where Ni has a partly filled d or f shell, its levels are less sure, since its starting structures and spins come mostly from semilocal functionals, and a hybrid too can misplace such a shell. No run was made at a positive charge, since the search stops where PBEsol shows no level of the defect's own for more holes, so such a state isn't ruled out. That near the conduction-band bottom, and at so high a charge, (−1/−2) may not lie in the gap at all, given the error of the correction for the cell's size."], "on DD-RSH-CAM": ["Our DFT code then relaxed the perfect cell and ten of the defect's structures in DD-RSH-CAM, on the same lattice. The perfect cell's atoms hardly moved. The valence-band top is the perfect cell's highest level, moved by DD-RSH-CAM's step from its k-point to the true top, and the gap of 0.7 eV is DD-RSH-CAM's by our DFT code. DD-RSH-CAM's share of exact exchange falls from 100% at short range to 6% at long range, which is the inverse of the crystal's electronic permittivity, and is half way between at 0.4 Å.", "A carrier is widely spread in the hybrid. In so small a cell such a hole's exchange with itself and the size correction tend to make its level too deep, and it may really be shallow.", "At each structure's end our DFT code searched for a lower electronic state, with the net spin free. The atoms were held in that search, so it can miss a state that is lower only once they have moved. At a charge of −2 the state that counts is that search's, with two unpaired electrons, and lies 1.53 eV below the state with no net spin from which the search began, which is part of its gain on relaxing. At a charge of −4 it found a state 0.34 eV lower, with a net moment of 2.0 μB, which isn't counted, since a carrier is in a band or a wide orbital there, which gains too much by exchange with itself in so small a cell.", "At a charge of −2 the defect was also relaxed from the structure and spin that it has in HSE06, which gave no clearly lower state that it holds tightly. Last, this hybrid relaxed the defect straight from each supplied structure. At −2 that gave no clearly lower state that is counted.", "With r²SCAN, VASP also relaxed the states that are stable or nearly so in a larger supercell, of 128 atoms whose images lie 16.1 Å apart, and corrected them likewise. That changed their energies by +0.17 eV at 0, +0.24 eV at −1 and +0.32 eV at −2. In that cell they and the perfect crystal were last relaxed with four k-points in place of one, which by itself changed their energies by up to 0.09 eV. DD-RSH-CAM wasn't run in that cell, and its energies at those charges are given the same changes. Any other charge takes the change of the nearest one that was repeated. But the hybrid's state takes +0.11 eV at −2 instead, which is r²SCAN's change for another of its structures or spins.", "As the Fermi level rises through the gap, the defect's charge goes from 0 to −1, then −2. (0/−1) lies 0.25 eV above the valence-band top and 0.46 eV below the conduction-band bottom. (−1/−2) lies 0.38 eV above the valence-band top and 0.33 eV below the conduction-band bottom. No positive state was found to be stable in the gap.", "Counting from the valence-band top, the study from r²SCAN's energies, in HSE06's gap of 0.8 eV, has (0/−1) at 0.27 eV; (−1/−2) at 0.62 eV. That puts (0/−1) 0.48 eV and (−1/−2) 0.14 eV below HSE06's conduction-band bottom.", "At a charge of −2, with two unpaired electrons and 89% of the atoms' spin on one Ni, it has 4 Ge at 2.39 Å, where Ge had 4 Ge at 2.46 Å. At a charge of −1, with one unpaired electron and 71% of the atoms' spin on one Ni, it has 4 Ge at 2.38 to 2.43 Å, where Ge had 4 Ge at 2.46 Å. At a charge of 0, with two unpaired electrons and 90% of the atoms' spin on one Ni, it has 4 Ge at 2.40 to 2.46 Å, where Ge had 4 Ge at 2.46 Å.", "The defect's own relaxation in DD-RSH-CAM gained 0.41 eV at 0, 0.45 eV at −1, 1.58 eV at −2, 0.21 eV at −3 and 0.01 eV at −4. At a charge of 0 and −1 a carrier has a wide orbital, which in so small a cell gains up to 0.10 eV too much by exchange with itself, so it may be bound that much less.", "The following capture's numbers are only for information, and aren't settled, since a carrier has a wide orbital, which so small a cell confines. At a charge of −2 the defect can capture a hole from the valence-band top, which frees 0.38 eV. The atoms then move, by 1.6 amu^½ Å in mass-weighted distance, and give 0.09 eV to phonons, so the emission peaks at 0.29 eV. By the forces that set off that motion, the phonons' mean energy is 28 meV, and so the Huang–Rhys factor is 3.1. That makes the band 0.12 eV wide at half its height in the cold, and 0.17 eV at 300 K. The two states' parabolas cross 0.25 eV up, which is the classical barrier to capture without light. Any error in DD-RSH-CAM's gap passes into these energies.", "Where Ni has a partly filled d or f shell, its levels are less sure, since its starting structures and spins come mostly from semilocal functionals, and a hybrid too can misplace such a shell. No run was made at a positive charge, since the search stops where PBEsol shows no level of the defect's own for more holes, so such a state isn't ruled out.", "The charge −1 is stable by only 0.07 eV, which is within this method's error, so it may not be stable at all."]}, "run_times": ["HSE06 single point, with a search for lower states, in our DFT code (54 atoms): 15 s on one H200.", "HSE06 relaxation, with a search for lower states, in our DFT code, 4 runs (54 atoms): 12 to 39 s each on one H100.", "HSE06 band edges of the host in our DFT code (2 atoms): 5 s on 16 vCPUs (AMD EPYC).", "HSE06 relaxation, with a search for lower states, in our DFT code, 6 runs (54 atoms): 15 to 36 s each on one H200.", "DD-RSH-CAM single point, with a search for lower states, in our DFT code (54 atoms): 23 s on one H100.", "DD-RSH-CAM relaxation, with a search for lower states, in our DFT code, 5 runs (54 atoms): 14 to 120 s each on one H200.", "DD-RSH-CAM band edges of the host in our DFT code (2 atoms): 5 s on 16 vCPUs (AMD EPYC).", "DD-RSH-CAM relaxation, with a search for lower states, in our DFT code, 5 runs (54 atoms): 55 to 125 s each on one H100.", "HSE06 relaxation, with a search for lower states, in our DFT code (54 atoms): 2,308 s on 8 vCPUs (Intel Xeon).", "HSE06 single point, with a search for lower states, in our DFT code (54 atoms): 423 s on 8 vCPUs (AMD EPYC).", "DD-RSH-CAM relaxation, with a search for lower states, in our DFT code (54 atoms): 3,273 s on 8 vCPUs (AMD EPYC).", "DD-RSH-CAM single point, with a search for lower states, in our DFT code (54 atoms): 1,109 s on 8 vCPUs (AMD EPYC).", "HSE06 single point of a reference in our DFT code, 2 runs (1 to 2 atoms): 18 to 94 s each on 8 vCPUs (AMD EPYC).", "r²SCAN single point, with a search for lower states, in our DFT code, 4 runs (54 atoms): 45 to 66 s each on 8 vCPUs (AMD EPYC).", "r²SCAN single point of a reference in our DFT code, 2 runs (1 to 2 atoms): 3 to 4 s each on 8 vCPUs (AMD EPYC).", "G₀W₀ of the host in our DFT code (2 atoms): 6 s on 16 vCPUs (AMD EPYC).", "G₀W₀ of a doped supercell in our DFT code, 2 runs (54 atoms): 67 s each on 16 vCPUs (AMD EPYC)."]}